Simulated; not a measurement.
{"material": "amorphous Zn₇₀Sn₁₈In₁₂ oxide", "nominal_atomic_percent": {"In": 5.36, "O": 55.36, "Sn": 8.04, "Zn": 31.25}, "how_its_cells_were_made": "The learned potential PET-MAD-S 1.6 cooled 6 melts of about 103 atoms (starting temperature 2300 to 3200 K) at 52 to 630 K/ps, with its pressure corrected to DFT's, to 45% of their starting temperature, and then to 300 K in a few ps. VASP, in r²SCAN+rVV10 without spin, then relaxed each glass's atoms and volume at 0 K. Springs kept the hot anions from pairing. So fast a quench leaves more disorder than a real glass has, and the composition may really crystallise or unmix.", "cell": "Number 2 of 6. One cell's values scatter about the glass's.", "atoms_in_the_cell": {"In": 6, "O": 57, "Sn": 8, "Zn": 32}, "structure": {"method": "A learned potential's quench, last relaxed in r²SCAN+rVV10 by our DFT code.", "cubic_cell_side_angstrom": 10.799, "positions_angstrom": {"In": [[9.8, 9.93, 6.35], [3.25, 0.78, 0.37], [0.56, 3.4, 0.38], [4.79, 9.04, 9.13], [0.11, 0.91, 3.36], [3.42, 10.6, 3.57]], "O": [[10.76, 8.59, 4.92], [6.32, 5.56, 10.21], [10.42, 1.83, 1.65], [4.8, 8.15, 0.34], [10.21, 2.49, 8.25], [6.56, 3.12, 1.3], [3.35, 8.69, 4.46], [7.96, 9.02, 0.24], [8.81, 3.66, 3.25], [0.69, 10.46, 7.48], [4.71, 0.66, 5.03], [5.61, 7.47, 5.76], [3.38, 5.97, 5.35], [1.98, 7.48, 2.29], [4.76, 2.64, 6.9], [6.7, 8.15, 8.52], [1.95, 4.49, 7.44], [2.57, 1.47, 7.62], [1.56, 1.82, 10.33], [9.2, 6.73, 9.75], [6.44, 5.16, 7.03], [9.93, 9.96, 2.52], [10.49, 9.21, 10.09], [3.14, 3.49, 4.31], [8.37, 6.59, 4.72], [6.86, 2.9, 9.29], [8.69, 10.44, 8.23], [7.53, 5.99, 1.77], [1.86, 7.51, 10.05], [7.68, 9.9, 5.62], [3.03, 9.95, 9.81], [0.64, 2.85, 5.54], [6.07, 3.9, 4.4], [7.15, 8.89, 2.82], [1.57, 7.3, 7.17], [5.8, 0.15, 8.24], [3.79, 9.54, 7.21], [3.89, 4.69, 9.27], [4.07, 7.12, 8.16], [4.46, 4.67, 1.33], [8.3, 1.1, 0.09], [9.21, 7.97, 7.17], [9.68, 0.81, 5.04], [1.69, 0.37, 4.45], [5.26, 6.47, 3.12], [0.66, 5.77, 4.55], [7.49, 1.26, 3.03], [5.45, 0.14, 0.62], [10.17, 6.89, 1.93], [4.38, 2.15, 9.98], [7.78, 2.29, 6.38], [9.9, 5.23, 6.8], [9.25, 3.79, 0.15], [2.5, 10.15, 1.77], [3.9, 1.67, 2.33], [1.46, 4.14, 2.04], [0.84, 5.07, 9.82]], "Sn": [[4.29, 0.64, 7.0], [8.69, 8.61, 9.17], [8.5, 2.5, 1.61], [3.54, 7.82, 6.24], [2.42, 6.03, 8.81], [10.63, 6.96, 6.02], [5.33, 3.82, 10.5], [1.87, 4.44, 5.43]], "Zn": [[5.86, 6.29, 8.49], [7.38, 0.45, 7.04], [0.8, 1.11, 8.76], [6.14, 4.65, 2.61], [5.46, 6.51, 1.06], [3.31, 3.09, 8.36], [9.73, 2.44, 6.28], [0.06, 7.04, 10.71], [7.09, 8.37, 6.6], [0.01, 4.35, 8.23], [6.34, 1.05, 9.95], [6.48, 3.29, 7.45], [5.78, 1.41, 2.1], [0.44, 8.54, 3.0], [6.22, 9.3, 1.15], [8.46, 7.84, 1.72], [8.16, 10.31, 3.74], [1.37, 9.24, 8.96], [1.4, 1.11, 6.13], [8.22, 5.46, 10.77], [8.95, 5.57, 3.16], [4.71, 2.6, 4.87], [9.53, 10.4, 0.6], [6.64, 7.52, 4.04], [3.24, 3.55, 2.38], [3.5, 7.08, 3.38], [7.65, 2.66, 4.48], [2.82, 8.52, 0.72], [8.75, 2.38, 9.45], [0.97, 5.86, 2.53], [5.3, 5.46, 5.36], [8.1, 5.56, 6.31]]}}, "density": {"method": "The volume that VASP's r²SCAN+rVV10 gave after the learned potential's quench.", "known_error": "It was 4% from the measured density (root mean square) in 45 oxide glasses and dense films.", "g_per_cm3": 6.12}, "thermal_conductivity": {"method": "Calculated by the harmonic theory of Allen and Feldman, in r²SCAN+rVV10 without spin, by our plane-wave PAW DFT code. That relaxed the cell's atoms again at its volume, to 0.003 eV/Å, and found its force constants by perturbation theory, at 500 eV and Γ. They were interpolated to 4×4×4 wavevectors, with the long-ranged forces of the Born charges. A mode's diffusivity sums its couplings to the others by the heat flux, and we gave that sum's delta function a Gaussian's standard deviation of 0.91 meV, which is four spacings of the lower half of the modes. The modes have Bose–Einstein statistics, and the structure is frozen at every temperature. Anharmonicity, the long free paths of sound waves, any electrons' heat and a film's interfaces are left out.", "known_error": "It usually reads low, and it failed its check on films. For about 55 bulk oxide glasses at room temperature, it gave a median 0.8 of the measured value, and 0.65 to 1.1 for eight in ten. About a quarter of those were measured as diffusivities, which we multiplied by our own heat capacities. For 19 oxide and nitride films the median was 0.8 too, but that range was 0.5 to 1.6, and it predicted the changes between one laboratory's films no better than assuming none. In–Zn and In–Ga–Zn oxides read 0.45 to 0.75, and no oxide of Hf or Zr could be checked. Other temperatures are nearly unchecked, and the cold values can be much lower still, as Si₃N₄'s was at 100 K.", "at_300_k_w_per_m_k": 0.814, "along_x_y_and_z_at_300_k_w_per_m_k": [0.804, 0.789, 0.85], "by_temperature_w_per_m_k": {"100 K": 0.477, "150 K": 0.616, "200 K": 0.709, "250 K": 0.772, "300 K": 0.814, "400 K": 0.866, "500 K": 0.894, "600 K": 0.91}}, "dielectric_response": {"method": "Perturbation theory in r²SCAN+rVV10 by our DFT code, on a shifted 2×2×2 mesh, with the ions' part from the harmonic modes at Γ. One soft mode can dominate that part in a cell.", "known_error": "These weren't themselves checked against measurements. In 356 oxide cells both constants were a median 2% above those of a method in VASP, whose static constant erred by about 25% against measured oxides. That one was 1.6 to 1.8 times too high for five of nine films with much La or Zr, and only 0.4 to 0.6 of the four highest measured constants, those of Nb₂O₅, SrTa₂O₆, LaLuO₃ and a bismuth borate.", "electronic_dielectric_constant": 4.38, "static_dielectric_constant": 15.6, "mean_born_charges_e": {"In": 3.22, "O": -2.09, "Sn": 3.96, "Zn": 2.13}}, "notes_on_the_results": {"remarks": ["1 of the 6 melts showed Bragg peaks at first, and ended amorphous only when cooled again, faster."]}, "run_times": ["r²SCAN+rVV10 relaxation, perturbation theory with a field and Allen–Feldman sums in our DFT code (103 atoms): 617 s on 16 vCPUs (AMD EPYC)."]}